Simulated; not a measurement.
{"formula": "Sn2Nb2O7", "space_group": "C2/m", "property": "lattice thermal conductivity", "of": {"temperature_K": 300}, "method": {"name": "harmonic phonons by finite displacements in r²SCAN", "program": "Our DFT code for the forces and phonopy 4.13 for the interpolation, with our own scripts for the force constants and sums", "known_error": "In our tests of r²SCAN, 11 of 136 crystals with a measured structure had an imaginary mode, and in 7 crystals whose lowest mode was at 20i to 73i cm⁻¹, VASP's lay within 9 cm⁻¹ of it."}, "notes": ["Wavevectors q are in the reciprocal axes of the conventional cell.", "The values leave out spin–orbit coupling.", "The remaining notes are on the crystal's structure and ground state.", "The gap in r²SCAN is typically 20 to 30% too narrow, by our tests."], "caution": "Some of these results are doubtful; see the notes after them.", "values": {"conductivity_W_per_m_K": null}, "structure": {"cell": {"a": 8.043, "b": 7.209, "c": 5.433, "beta": 93.94}, "sites": [["Sn", "4g", 0, 0.2641, 0], ["Nb", "4i", 0.2417, 0, 0.5007], ["O", "2c", 0, 0, 0.5], ["O", "4i", 0.3871, 0, 0.7972], ["O", "8j", 0.1977, 0.3111, 0.7021]], "relaxed_in": "r²SCAN", "starting_structure": "a calculated one from the Alexandria database"}, "ground_state": {"method": "r²SCAN", "program": "our DFT code", "energy_above_hull_meV_per_atom": 100, "magnetic_order": "none"}, "notes_on_the_results": {"notes": ["No conductivity was calculated, since the Boltzmann equation needs every phonon to be real.", "There are imaginary modes at 1 of the 6 wavevectors that were calculated. The lowest calculated mode is 37i cm⁻¹ at q = (1, 0, 1/2). It has 45% of its kinetic energy on Sn, 38% on Nb and 17% on O. O moves furthest. So the crystal would distort at 0 K, unless zero-point motion prevents it. Heat can make such a structure stable, which harmonic phonons can't show."]}, "run_times": {"this_property": ["Our DFT code, r²SCAN single point (11 atoms, 192 k-points): 15 s on 4 vCPUs (AMD EPYC).", "Our DFT code, r²SCAN single point, 89 runs: from 8 s (11 atoms, 192 k-points) to 43 s (22 atoms, 96 k-points) on 16 vCPUs (AMD EPYC), summing to 29 min.", "Our DFT code, r²SCAN DFPT permittivity and Born charges with their ground state (11 atoms, 96 k-points, further k-points of its own for the field's response): 15 s on 16 vCPUs (AMD EPYC).", "phonopy, phonon spectrum and thermal properties from given force constants (11 atoms): 3 s on 4 vCPUs (AMD EPYC).", "phonopy, phonon density of states from given force constants (11 atoms): 2 s on 4 vCPUs (AMD EPYC).", "Together these used 7.8 vCPU-hours."]}}